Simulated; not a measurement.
{"formula": "Ca4Sn5Ge2", "space_group": "P2/m", "property": "optical response and colour of a metal", "method": {"name": "r²SCAN", "program": "dft", "known_error": "In our tests on 21 metals, its reflectance near 633 nm missed the measured one by 4 percentage points in the median, but by 19 to 28 in copper, TiN and AuAl₂, and in an earlier test by 38 in VN."}, "notes": ["The spectrum is that of independent particles, without local fields or spin–orbit coupling. The free electrons' damping isn't calculated, but taken as 0.1 eV. The transitions between bands are smeared by 0.1 eV, and their lifetimes, which would smooth peaks and dips, are left out.", "A reflectance is a flat surface's at normal incidence, and the colour is that of its mirror reflection in daylight. They and ε are means over polarisations. The film is free-standing and has that mean ε, and the sunlight is AM1.5G. The sphere is far smaller than the wavelength, and a value for a range is a mean over photon energy. The dip is the lowest clear local minimum from 390 to 750 nm, and its place is only rough.", "The lowest plasmon is taken as the first energy at which ε₁ rises through zero with an ε₂ under 2, or under 5 if that zero is sharp. The strongest peak of energy loss can lie far higher. Over 8 eV ε₁ often grazes zero, so the plasmon can be many eV wide, and another zero could have counted. Its energy hasn't been tested against measurement."], "caution": "The crystal's structure or ground state is in some doubt; see the notes after the results.", "values": {"unscreened_plasma_energy_of_free_electrons_eV": 3.84, "least_unscreened_plasma_energy_over_polarisations_eV": 3.65, "polarisation_of_plasmon_and_onset": "none, as they are those of the mean ε", "lowest_plasmon_eV": 13.02, "interband_onset_eV": null, "reflectance_percent": {"450 nm": 52, "550 nm": 48, "633 nm": 54, "650 nm": 55}, "permittivity_at_633_nm": {"ε1": -7.6, "ε2": 16}, "dip_in_reflectance": {"wavelength_nm": 530, "reflectance_percent": 48}, "interband_ε2": {"0.5 eV": 88, "0.75 eV": 55, "1 eV": 39, "1.25 eV": 28, "1.5 eV": 23, "2 eV": 15, "3 eV": 11, "5 eV": 5.5}, "plasmonic_quality_−ε1/ε2_at_633_nm": 0.47, "colour_CIELAB": {"L*": 76, "a*": 4, "b*": -2, "C*": 5}, "sunlight_absorbed_by_an_opaque_piece_percent": 40, "daylight_through_a_10_nm_film_percent": 30, "width_of_hyperbolic_range_eV": 0.0, "absorption_of_a_small_sphere_in_water_um2_per_um3": {"400 to 700 nm": 15, "700 to 1350 nm": 8.1}, "mean_interband_ε2_from_800_to_2500_nm": 43}, "structure": {"cell": {"a": 7.531, "b": 4.513, "c": 8.836, "beta": 94.36}, "sites": [["Ca", "2m", 0.2672, 0, 0.59], ["Ca", "2m", 0.287, 0, 0.1368], ["Sn", "1b", 0, 0.5, 0], ["Sn", "2n", 0.0478, 0.5, 0.3398], ["Sn", "2n", 0.3627, 0.5, 0.8662], ["Ge", "2n", 0.416, 0.5, 0.3716]], "relaxed_in": "r²SCAN", "starting_structure": "a calculated one from the Alexandria database"}, "ground_state": {"method": "r²SCAN", "program": "dft", "energy_above_hull_meV_per_atom": 72, "magnetic_order": "none"}, "notes_on_the_results": {"notes": ["The free electrons' plasma energy is 3.84 eV (4.0 at 8° from a, 3.8 nearly perpendicular to the ab plane and 3.6 along b). With the transitions between bands, the lowest plasmon lies at 13.02 eV, where the mean ε₁ rises through zero and ε₂, with the free electrons' part, is 0.22.", "The mean ε₂ of the transitions between bands is already over 1 at 0.3 eV, the lowest energy that is looked at, so no onset is given. A clear window, in which it stays under 1 just above the plasmon, is looked for only where the plasmon lies under 5 eV.", "At 633 nm, by axis, ε is −18 + 20i at 37° from c, −6.1 + 24i at 41° from a and 1.4 + 5.0i along b. Depending on the polarisation, the reflectance runs from 26 to 73%, a contrast of 46 points by the unrounded values.", "The absorption of a small sphere of it in water has no strong, clear peak between 0.5 and 5 eV, but rises to 93 μm² per μm³ by 5 eV. The sphere's plasmon needs ε₁ near −3.5 and a small ε₂.", "From 1.70 eV to 5.60 eV, ε₁ is negative for one polarisation and positive for another. But to count as hyperbolic it has to be larger in size than ε₂ in both, and no such range is 0.05 eV wide. Within that stretch it comes nearest at 2.78 eV, where ε is −11 + 14i at 26° from a and 5.5 + 6.7i along b.", "The remaining notes are on the crystal's structure and ground state.", "The crystal's relaxation moved far from the starting structure."]}, "run_times": {"this_property": ["r²SCAN single point with independent-particle optics (11 atoms, 210 k-points, 105-point k-mesh for the optics, 173 bands, k·p interpolation between the k-points): 43 s on 16 vCPUs (AMD EPYC)."]}}